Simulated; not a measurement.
{"series": "Ni on Zr's site in different crystals", "what_changes": "the host, in order of its band gap", "about": "These values are gathered from the members' own records, and the series may have further members that aren't given here. A pair of members is compared in the methods that have both. The methods disagree on it if two put it in opposite orders, each by more than any stated margin, and it's otherwise too close to tell if one is within that margin. Signs are counted likewise. A percentage is null where the mean size is within the margin. Agreement between methods doesn't show that they're right.", "quantities": [{"quantity": "the acceptor level, at which it turns negative, in eV above the valence-band top", "methods_and_checks": ["Each member is one guest atom in a supercell at one k-point, corrected for the cell's size, and usually by a larger cell in r²SCAN, which in narrow gaps has four. With VASP its structures were searched for in PBEsol and relaxed in r²SCAN, with rVV10 where that is named. The hybrids HSE06 and DD-RSH-CAM, in our DFT code, start mainly from those and from each other's, and r²SCAN's levels are set against HSE06's band edges, so the three aren't independent. Spin–orbit coupling is left out. Where an element has several sites, members may be on different ones. A value that isn't settled is left out, and the members' own records have further doubts. On 104 measured levels r²SCAN was 14% of the gap off on average, which passed our mark. It missed on 3d metals on a site and in Ge. On 105 measured levels HSE06 was 13% of the gap off on average, which passed our mark. It missed on 3d metals on a site, on interstitials and in Ge. On 98 measured levels DD-RSH-CAM was 16% of the gap off on average, which passed our mark. It missed on 3d metals on a site, on interstitials, in Ge, on single acceptors, on interstitial hydrogen and on 3d metals. The tests of the method as it's run here weren't blind: the calculation, and our rules for which values count, were refined after results on those cases had been seen, though nothing was fitted to them. In earlier blind tests against measurement, all three passed our mark on hydrogen and missed it on single donors, and r²SCAN passed it on 3d metals and missed it on single acceptors. A level in the gap is never negative, so the tally of signs says nothing here."], "members": [{"member": "Pb2ZrTiO6 (R3m)", "note": "It is (0/−2) in r²SCAN and HSE06. It isn't settled in DD-RSH-CAM.", "r²SCAN": 1.02, "HSE06": 0.51}, {"member": "ZrO2 (P2_1/c)", "note": "It is (+1/−1) in HSE06. It is (+1/−2) in DD-RSH-CAM.", "r²SCAN": 1.53, "HSE06": 1.19, "DD-RSH-CAM": 1.87}, {"member": "ZrO2 (Pca2_1)", "note": "It is (+2/−1) in HSE06. It isn't settled in DD-RSH-CAM.", "r²SCAN": 1.44, "HSE06": 1.15}, {"member": "ZrO2 (P4_2/nmc)", "note": "It is (+4/−1) in r²SCAN. It is (+1/−1) in HSE06. It is (+1/−2) in DD-RSH-CAM.", "r²SCAN": 1.55, "HSE06": 1.63, "DD-RSH-CAM": 2.22}, {"member": "ZrSiO4 (I4_1/amd)", "note": "It is (+1/−1) in HSE06 and DD-RSH-CAM. It has no larger supercell.", "r²SCAN": 1.0, "HSE06": 1.03, "DD-RSH-CAM": 2.05}], "agreement": {"margin": 0.05, "all methods": {"on_each_member's_sign": {"agree": 5, "disagree": 0}, "on_each_pair's_order": {"agree": 6, "disagree": 1, "too_close_to_tell": 3}}, "HSE06 against r²SCAN": {"on_each_member's_sign": {"agree": 5, "disagree": 0}, "on_each_pair's_order": {"agree": 7, "disagree": 0, "too_close_to_tell": 3}, "mean_difference": -0.206, "mean_absolute_difference_as_percent_of_the_mean_size": 19.1, "mean_absolute_difference_in_changes_between_members_as_percent_of_their_mean_size": 96.3}, "DD-RSH-CAM against r²SCAN": {"on_each_member's_sign": {"agree": 3, "disagree": 0}, "on_each_pair's_order": {"agree": 1, "disagree": 1, "too_close_to_tell": 1}, "mean_difference": 0.687, "mean_absolute_difference_as_percent_of_the_mean_size": 50.5, "mean_absolute_difference_in_changes_between_members_as_percent_of_their_mean_size": 129.1}}}, {"quantity": "formation energy from the elements at 0 K, with the Fermi level in mid-gap, in eV", "methods_and_checks": ["The guest comes from its element at 0 K, and any atom that it replaces returns to its own, so no compound limits their chemical potentials. The Fermi level is in the middle of HSE06's gap, and each method has its own lowest charge there. The elements have r²SCAN's structures and magnetic orders in each method, but for weak moments and moves worth under 0.05 eV, and any change that r²SCAN found in a larger supercell is added in each. Unless it's noted otherwise, the r²SCAN and rev-vdW-DF2 values are VASP's, shifted by our DFT code's difference from it on single points in r²SCAN. The HSE06 value comes from the same code and supercells as its levels, with no dispersion forces. The rev-vdW-DF2 value comes from single points in VASP on r²SCAN's structures and spins, at each charge within 0.5 eV of the lowest in r²SCAN. HSE06's and rev-vdW-DF2's formation energies haven't been checked against measurements."], "members": [{"member": "Pb2ZrTiO6 (R3m)", "r²SCAN": 7.07, "rev-vdW-DF2": 7.44}, {"member": "ZrO2 (P2_1/c)", "note": "HSE06's value rests on elemental Ni and Zr, and a hybrid is poorly suited to a magnetic metal.", "r²SCAN": 8.79, "HSE06": 7.97, "rev-vdW-DF2": 9.06}, {"member": "ZrO2 (Pca2_1)", "note": "HSE06's value rests on elemental Ni and Zr, and a hybrid is poorly suited to a magnetic metal.", "r²SCAN": 8.3, "HSE06": 7.51, "rev-vdW-DF2": 8.57}, {"member": "ZrO2 (P4_2/nmc)", "r²SCAN": 8.67, "rev-vdW-DF2": 9.0}], "agreement": {"margin": 0.1, "all methods": {"on_each_member's_sign": {"agree": 4, "disagree": 0}, "on_each_pair's_order": {"agree": 5, "disagree": 0, "too_close_to_tell": 1}}, "rev-vdW-DF2 against r²SCAN": {"on_each_member's_sign": {"agree": 4, "disagree": 0}, "on_each_pair's_order": {"agree": 5, "disagree": 0, "too_close_to_tell": 1}, "mean_difference": 0.31, "mean_absolute_difference_as_percent_of_the_mean_size": 3.8, "mean_absolute_difference_in_changes_between_members_as_percent_of_their_mean_size": 6.5}, "HSE06 against r²SCAN": {"on_each_member's_sign": {"agree": 2, "disagree": 0}, "on_each_pair's_order": {"agree": 1, "disagree": 0}, "mean_difference": -0.805, "mean_absolute_difference_as_percent_of_the_mean_size": 9.4, "mean_absolute_difference_in_changes_between_members_as_percent_of_their_mean_size": 6.1}}}, {"quantity": "the donor level, at which it stops being positive, in eV below the conduction-band bottom", "methods_and_checks": ["Each member is one guest atom in a supercell at one k-point, corrected for the cell's size, and usually by a larger cell in r²SCAN, which in narrow gaps has four. With VASP its structures were searched for in PBEsol and relaxed in r²SCAN, with rVV10 where that is named. The hybrids HSE06 and DD-RSH-CAM, in our DFT code, start mainly from those and from each other's, and r²SCAN's levels are set against HSE06's band edges, so the three aren't independent. Spin–orbit coupling is left out. Where an element has several sites, members may be on different ones. A value that isn't settled is left out, and the members' own records have further doubts. On 104 measured levels r²SCAN was 14% of the gap off on average, which passed our mark. It missed on 3d metals on a site and in Ge. On 105 measured levels HSE06 was 13% of the gap off on average, which passed our mark. It missed on 3d metals on a site, on interstitials and in Ge. On 98 measured levels DD-RSH-CAM was 16% of the gap off on average, which passed our mark. It missed on 3d metals on a site, on interstitials, in Ge, on single acceptors, on interstitial hydrogen and on 3d metals. The tests of the method as it's run here weren't blind: the calculation, and our rules for which values count, were refined after results on those cases had been seen, though nothing was fitted to them. In earlier blind tests against measurement, all three passed our mark on hydrogen and missed it on single donors, and r²SCAN passed it on 3d metals and missed it on single acceptors. A level in the gap is never negative, so the tally of signs says nothing here."], "members": [{"member": "ZrO2 (P2_1/c)", "note": "It is (+2/0) in r²SCAN. It is (+1/−1) in HSE06. It is (+1/−2) in DD-RSH-CAM.", "r²SCAN": 4.31, "HSE06": 4.09, "DD-RSH-CAM": 4.46}, {"member": "ZrO2 (Pca2_1)", "note": "It is (+2/−1) in HSE06. It isn't settled in DD-RSH-CAM.", "r²SCAN": 4.43, "HSE06": 4.38}, {"member": "ZrO2 (P4_2/nmc)", "note": "It is (+4/−1) in r²SCAN. It is (+1/−1) in HSE06. It is (+1/−2) in DD-RSH-CAM.", "r²SCAN": 4.16, "HSE06": 4.08, "DD-RSH-CAM": 4.42}, {"member": "ZrSiO4 (I4_1/amd)", "note": "It is (+1/−1) in HSE06 and DD-RSH-CAM. It has no larger supercell.", "r²SCAN": 5.63, "HSE06": 5.42, "DD-RSH-CAM": 5.94}], "agreement": {"margin": 0.05, "all methods": {"on_each_member's_sign": {"agree": 4, "disagree": 0}, "on_each_pair's_order": {"agree": 5, "disagree": 0, "too_close_to_tell": 1}}, "HSE06 against r²SCAN": {"on_each_member's_sign": {"agree": 4, "disagree": 0}, "on_each_pair's_order": {"agree": 5, "disagree": 0, "too_close_to_tell": 1}, "mean_difference": -0.14, "mean_absolute_difference_as_percent_of_the_mean_size": 3.0, "mean_absolute_difference_in_changes_between_members_as_percent_of_their_mean_size": 14.1}, "DD-RSH-CAM against r²SCAN": {"on_each_member's_sign": {"agree": 3, "disagree": 0}, "on_each_pair's_order": {"agree": 2, "disagree": 0, "too_close_to_tell": 1}, "mean_difference": 0.24, "mean_absolute_difference_as_percent_of_the_mean_size": 5.1, "mean_absolute_difference_in_changes_between_members_as_percent_of_their_mean_size": 10.9}}}]}